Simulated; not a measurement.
{"formula": "NiPdPtAl", "space_group": "I-4m2", "property": "relaxed structure and formation energy", "method": {"name": "r²SCAN", "program": "our DFT code", "known_error": "On magnetic metals in our tests, it missed measured formation enthalpies by 0.08 eV per atom and volumes by 2% on average. Its competing phases and elements may have used any of our builds. Put on one zero, their energies agreed within 0.13 meV per atom in nine of ten, but about one magnetic run in fifty ended in another state."}, "notes": ["A learned potential took the relaxation's first steps, and DFT finished it. No distortion of lower symmetry was looked for, except any that an order of spins or orbitals brings, so the crystal may be unstable against one.", "The values with spin–orbit coupling rest on a further run, with no atom moved and the spins started along c. All the others leave it out. In our tests on six compounds, our DFT code and VASP differed by 0.01 eV per atom on average in the coupling's effect on the formation energy.", "The hull is built from a list of measured and predicted phases of these elements, in the same method. Most of those were relaxed by a learned potential and then loosely by DFT, which in a few left the potential's cell as it was.", "In our tests the cohesive energies of 22 transition metals missed by 0.4 eV per atom on average, and a compound carries its elements' errors in proportion.", "The states at the Fermi level are averaged over about 0.1 eV.", "Our list of phases has no other structure of this formula, so none was compared.", "r²SCAN can give a metal moments that are too large, or that the real one lacks, and can choose the wrong order."], "caution": "Some of these results are doubtful; see the notes after them.", "values": {"formation_energy_eV_per_atom": -0.608, "energy_above_hull_meV_per_atom": 66, "cohesive_energy_eV_per_atom": 5.11, "band_gap_eV": 0.0, "states_at_fermi_level_per_eV_per_atom": 0.54, "unenhanced_sommerfeld_coefficient_mJ_per_K2_per_mol_of_atoms": 1.28, "density_g_per_cm3": 11.91, "volume_Å3_per_atom": 13.5, "magnetic_order": "ferromagnetic", "kind_of_order_is_decided_in_this_method": false, "net_moment_μB_per_formula_unit": 0.57, "formation_energy_with_spin_orbit_eV_per_atom": -0.596, "band_gap_with_spin_orbit_eV": 0.0, "states_at_fermi_level_with_spin_orbit_per_eV_per_atom": 0.58, "dimensions_of_bonding": 3, "is_polar": false, "nearest_neighbours_Å": {"Ni–Pd": 2.6, "Ni–Pt": 2.6, "Pd–Al": 2.6}, "neighbours": {"Ni": "4 Pd at 2.60 Å, 4 Pt at 2.60 Å and 6 Al (2 at 2.87 and 4 at 3.07 Å)", "Pd": "4 Ni at 2.60 Å, 4 Al at 2.60 Å and 6 Pt (2 at 2.87 and 4 at 3.07 Å)", "Pt": "4 Ni at 2.60 Å, 4 Al at 2.60 Å and 6 Pd (2 at 2.87 and 4 at 3.07 Å)", "Al": "4 Pd at 2.60 Å, 4 Pt at 2.60 Å and 6 Ni (2 at 2.87 and 4 at 3.07 Å)"}, "lowest_mixture_of_other_formulas": [{"formula": "PdPtAl", "space_group": "Pnma", "share_of_atoms": 0.75, "formation_energy_eV_per_atom": -0.899, "structure_is_from": "our own calculations"}, {"formula": "Ni", "share_of_atoms": 0.25}], "energy_above_that_mixture_meV_per_atom": 66}, "structure": {"cell": {"a": 4.337, "c": 5.739}, "sites": [["Ni", "2a", 0, 0, 0], ["Pd", "2c", 0, 0.5, 0.25], ["Pt", "2d", 0, 0.5, 0.75], ["Al", "2b", 0, 0, 0.5]], "relaxed_in": "r²SCAN", "before_relaxation": {"source": "a calculated one from the Alexandria database", "space_group": "F-43m", "cell": {"a": 6.05}, "sites": [["Ni", "4a", 0, 0, 0], ["Pd", "4c", 0.25, 0.25, 0.25], ["Pt", "4d", 0.75, 0.75, 0.75], ["Al", "4b", 0.5, 0.5, 0.5]]}}, "notes_on_the_results": {"notes": ["The crystal's relaxation began in space group F-43m with 4 atoms in the primitive cell, and didn't keep that symmetry.", "The formation energy is relative to ferromagnetic fcc Ni, fcc Pd (ferromagnetic in r²SCAN, unlike the real metal; the moments lower that metal by about 10 meV per Pd atom), fcc Pt and fcc Al.", "The magnetic order is undecided, since the lowest states are too close to rank with confidence."]}, "run_times": {"relaxation_and_ground_state": ["The learned potential PET-OMat, first guess at the structure, which DFT may not use (4 atoms): 6 s on 4 vCPUs (AMD EPYC).", "Our DFT code, r²SCAN single point, 7 runs: from 6 s (4 atoms, 9×9×9 k-mesh, light settings) to 48 s (8 atoms, 512 k-points, spin-polarised, light settings) on 4 vCPUs (Intel Xeon), summing to 2.0 min.", "Our DFT code, r²SCAN single point, 6 runs (spin-polarised): from 16 s (16 atoms, 256 k-points, light settings) to 2.5 min (16 atoms, 1,024 k-points) on 16 vCPUs (Intel Xeon), summing to 5.2 min.", "Our DFT code, r²SCAN relaxation (4 atoms, 9×9×9 k-mesh, spin-polarised, 4 steps): 16 s on 4 vCPUs (Intel Xeon).", "Our DFT code, r²SCAN relaxation, 5 runs (spin-polarised): from 11 s (4 atoms, 16×16×16 k-mesh, 4 steps) to 5.6 min (16 atoms, 1,024 k-points, 7 steps) on 16 vCPUs (Intel Xeon), summing to 13 min.", "Our DFT code, r²SCAN single point with band energies (4 atoms, 16×16×16 k-mesh, bands at 621 k-points, spin-polarised): 58 s on 16 vCPUs (Intel Xeon).", "Our DFT code, r²SCAN single point with density of states (4 atoms, 14×14×14 k-mesh, spin-polarised): 17 s on 16 vCPUs (AMD EPYC).", "Our DFT code, r²SCAN+SOC single point with density of states (4 atoms, 14×14×14 k-mesh): 79 s on 16 vCPUs (Intel Xeon).", "Together these used 5.6 vCPU-hours."]}}